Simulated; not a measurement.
{"material": "amorphous SiO₂/largely crystalline HfO₂ with an oxide layer of 50% Tb and 50% Zr", "family": "dipole layers between amorphous silica and largely crystalline hafnia", "design": {"dopant": "Zr", "codopant": "Tb", "share": 50}, "added_cations_1e14_per_cm2": {"Tb": 3.63, "Zr": 3.63}, "method": "Learned potentials made this structure. NEP89 quenched the two films, and PET-MAD relaxed them, and then, with every mass set to 25 u, melted the middle of the stack at 5000 K, held it at 3200 K for 4.5 ps, cooled it to 1400 K in 9 ps and then to 100 K, and relaxed it. r²SCAN in our DFT code at 500 eV (PAW, Γ point, dipole correction) then relaxed it for up to 12 steps, towards 0.12 eV/Å. Atoms tagged 0 stayed where the potentials put them, and those tagged 2 moved as one body. The undoped stacks' and crystalline oxides' values were calculated beforehand in our DFT code, with the same PAW files. A threshold shift is the vacuum step of a blank, which is the same stack with a layer of HfO₂, less this stack's. The learned potential is poor for open 4f shells, so it melted Y in place of Tb, and only the DFT relaxation tells the two apart. There Tb is trivalent, with its 4f electrons held in the core, so their levels are left out of the gap.", "check_against_measurements": "This method missed its check: for six elements, differences between mean shifts were 0.32 V off, where 0.25 was allowed and predicting no change gives 0.44. That supports a large change's direction, and not its size. The other quantities are unchecked. No measured shift was compared for Tb. No measured shift was compared for Zr.", "limits": "There is no silicon channel, gate metal or fixed charge, and the layer was put at the interface by hand. The potentials have no explicit long-range electrostatics. PET-MAD's energies favour large dipoles more than r²SCAN's do, so it probably exaggerates differences between layers. The slab's free faces can set its gap. The melt's height is fixed by an assumed volume for each oxide, which the added thickness mostly repeats.", "note": "This is one small glass. Its step scatters from glass to glass by 0.6 to 1.2 V, depending on the layer, so only the mean of many is a prediction. A state's shares are as our DFT code divides it among the atoms, and another division would give other shares.", "caution": "Some of these results are doubtful; see the notes after them.", "zero_of_the_shifts": "The blank only adds HfO₂ to HfO₂, which should shift nothing, yet its vacuum step lies 0.26 ± 0.05 V from that of the stack with no layer, for an unknown cause. So the zero of these shifts is unsure by about that much, and those from the blank were mostly more negative than the measured ones.", "threshold_shift_of_all_cells_V": {"mean": -0.348, "standard_error": 0.06, "cells": 125, "mean_from_the_stack_with_no_layer": -0.085}, "left_out_of_the_mean_because": "the gap was under 0.2 eV", "r2SCAN": {"vacuum_step_hafnia_less_silica_eV": -0.539, "slab_gap_eV": 0.032, "highest_filled_state_shares": {"O": 0.94, "Si": 0.02, "Hf": 0.04, "Tb": 0.0, "Zr": 0.0}, "lowest_empty_state_shares": {"O": 0.69, "Si": 0.3, "Hf": 0.0, "Tb": 0.0, "Zr": 0.0}, "threshold_shift_V": -0.727, "largest_force_left_eV_per_angstrom": 0.088, "dopants": {"Tb": {"effective_coordination_number": 5.67, "oxygen_bond_angstrom": 2.288, "share_of_its_oxygens_on_Si": 0.29, "share_of_its_oxygens_on_Hf": 0.62}, "Zr": {"effective_coordination_number": 5.46, "oxygen_bond_angstrom": 2.091, "share_of_its_oxygens_on_Si": 0.3, "share_of_its_oxygens_on_Hf": 0.61}}, "Si_O_Si_bridges": 41, "oxygens_on_one_Si": 12, "O_O_bonds": 0}, "structure_from_the_learned_potentials": {"cell_angstrom": [10.5, 10.5, 29.0], "elements": "O O Si O O O O O O Si Si O Si Si Si O O O Si O O O Si O O O Si Si O O Si O O O Si O Si O O Si O O O O O Si O Si O Si Si O O Si Si Si O O O O O Si O O O O Si Si O O O O Hf O O Hf Hf O O Hf O O O Hf O O O O O O O O O Hf O O O Hf Hf O O Hf O Hf O O Hf O Hf O Hf O O O Hf O Hf Hf O O O O O Hf Hf O Hf Hf Hf Hf O O O O O O Hf O O O O Hf O O Tb O O Zr Tb O O O Zr Tb Zr O Tb O O O O O O Zr O O", "tags": "0111101110000010111110111110000101101110001000100110001101101110110101012112212111112221121122221122211112222121211112222211211211111122112222221111111111111111111111", "positions_angstrom": [[4.499, 5.243, 8.038], [9.087, 4.899, 15.78], [5.26, 4.995, 12.327], [10.437, 7.61, 13.247], [4.542, 6.483, 12.341], [5.368, 9.921, 7.867], [4.32, 3.903, 13.013], [9.678, 0.187, 9.385], [10.03, 6.069, 10.932], [0.792, 3.009, 8.688], [7.914, 2.068, 6.414], [8.447, 5.785, 8.547], [2.76, 0.124, 5.673], [0.438, 2.083, 5.903], [8.95, 6.677, 9.843], [2.792, 8.955, 5.26], [1.905, 6.254, 12.224], [9.646, 7.994, 9.144], [0.264, 6.284, 12.421], [7.687, 7.202, 10.745], [1.152, 9.187, 10.321], [0.823, 3.657, 5.519], [3.149, 7.181, 12.747], [5.867, 1.181, 9.813], [9.265, 9.165, 11.458], [10.334, 5.04, 13.396], [0.032, 4.867, 15.009], [3.788, 9.513, 8.061], [1.086, 4.467, 7.969], [6.609, 2.054, 5.409], [2.963, 7.455, 6.091], [6.66, 5.013, 13.092], [4.731, 3.863, 5.783], [8.089, 1.574, 11.015], [4.151, 5.287, 9.641], [4.02, 1.155, 5.255], [1.681, 1.968, 11.392], [3.044, 8.646, 12.06], [7.54, 8.252, 13.299], [8.201, 5.135, 7.09], [9.337, 1.757, 5.661], [6.716, 5.608, 6.521], [0.138, 1.467, 11.448], [8.079, 3.522, 7.118], [2.84, 0.066, 7.293], [6.01, 0.874, 8.283], [5.313, 4.747, 10.629], [5.057, 2.26, 5.941], [9.622, 5.495, 6.32], [9.516, 1.534, 10.299], [6.703, 0.763, 11.112], [3.342, 8.028, 7.568], [1.396, 0.926, 5.213], [5.08, 5.308, 6.508], [2.593, 9.625, 10.886], [7.798, 8.508, 11.746], [7.493, 1.018, 7.604], [0.063, 7.879, 18.053], [5.852, 1.315, 12.333], [1.676, 6.366, 6.108], [1.859, 2.703, 9.887], [5.575, 0.647, 13.755], [9.82, 2.862, 9.399], [4.261, 6.503, 5.71], [3.615, 9.526, 9.648], [8.555, 8.897, 16.137], [0.707, 5.04, 6.457], [10.076, 9.264, 10.067], [0.707, 1.94, 7.485], [2.625, 0.644, 11.418], [5.08, 1.998, 7.554], [6.789, 9.658, 11.169], [8.948, 4.711, 22.248], [5.429, 10.238, 20.049], [0.969, 6.122, 15.605], [3.696, 2.124, 23.353], [7.196, 2.125, 23.355], [0.422, 5.102, 18.193], [5.445, 6.073, 23.728], [1.854, 8.974, 18.379], [5.459, 2.259, 19.9], [1.915, 7.494, 19.801], [7.066, 8.0, 18.166], [8.843, 9.014, 18.269], [0.192, 8.847, 21.972], [8.949, 3.268, 23.777], [3.696, 8.846, 21.969], [5.949, 6.941, 15.562], [5.37, 7.512, 19.911], [3.7, 6.125, 21.77], [0.811, 3.449, 15.222], [8.861, 7.557, 19.796], [7.19, 8.845, 21.97], [8.941, 9.959, 22.255], [7.194, 6.126, 21.77], [8.942, 0.825, 23.727], [2.047, 4.966, 20.182], [0.087, 6.434, 19.634], [5.444, 9.963, 22.258], [7.201, 3.596, 21.961], [1.945, 3.266, 23.771], [0.228, 1.152, 19.623], [3.729, 7.73, 17.964], [2.934, 6.523, 16.092], [8.915, 5.065, 20.049], [0.196, 6.127, 21.768], [5.449, 4.713, 22.246], [5.445, 0.828, 23.734], [0.193, 7.37, 23.358], [8.971, 10.225, 20.054], [3.695, 7.371, 23.358], [2.445, 1.661, 15.924], [8.94, 8.514, 23.782], [5.386, 4.976, 20.052], [7.092, 1.478, 16.429], [5.425, 9.742, 16.455], [7.138, 6.428, 19.587], [0.194, 2.123, 23.352], [1.944, 6.071, 23.724], [3.698, 3.595, 21.96], [1.944, 0.824, 23.725], [0.192, 0.876, 21.768], [7.172, 2.628, 18.246], [7.314, 1.25, 19.734], [7.191, 7.37, 23.359], [2.019, 8.551, 16.381], [2.009, 3.769, 18.557], [1.944, 9.958, 22.253], [5.327, 9.036, 18.384], [3.684, 6.408, 19.65], [1.865, 10.219, 20.118], [9.071, 2.273, 19.811], [0.482, 2.514, 17.98], [6.974, 0.65, 14.608], [3.702, 0.876, 21.771], [1.944, 8.514, 23.781], [3.702, 1.178, 19.649], [3.504, 10.326, 18.127], [7.192, 0.876, 21.771], [0.196, 3.596, 21.958], [5.441, 8.517, 23.787], [1.948, 4.71, 22.246], [8.945, 6.073, 23.726], [5.447, 3.27, 23.773], [0.044, 8.358, 15.225], [0.746, 10.401, 14.948], [3.529, 5.205, 18.001], [3.043, 3.107, 14.365], [9.049, 3.862, 18.02], [3.707, 2.65, 18.177], [3.401, 4.778, 15.412], [6.02, 3.203, 16.19], [0.462, 1.485, 16.056], [6.896, 5.041, 15.212], [5.455, 3.74, 18.339], [7.32, 0.116, 18.043], [3.33, 10.169, 15.449], [0.235, 10.439, 17.926], [3.144, 7.478, 14.35], [7.024, 5.21, 17.968], [1.962, 2.276, 19.996], [1.96, 2.802, 12.7], [8.921, 2.054, 16.282], [6.669, 8.668, 15.09], [4.369, 1.465, 14.434], [5.088, 9.608, 13.897]]}, "structure_after_r2SCAN": {"cell_angstrom": [10.5, 10.5, 29.0], "elements": "O O Si O O O O O O Si Si O Si Si Si O O O Si O O O Si O O O Si Si O O Si O O O Si O Si O O Si O O O O O Si O Si O Si Si O O Si Si Si O O O O O Si O O O O Si Si O O O O Hf O O Hf Hf O O Hf O O O Hf O O O O O O O O O Hf O O O Hf Hf O O Hf O Hf O O Hf O Hf O Hf O O O Hf O Hf Hf O O O O O Hf Hf O Hf Hf Hf Hf O O O O O O Hf O O O O Hf O O Tb O O Zr Tb O O O Zr Tb Zr O Tb O O O O O O Zr O O", "tags": "0111101110000010111110111110000101101110001000100110001101101110110101012112212111112221121122221122211112222121211112222211211211111122112222221111111111111111111111", "positions_angstrom": [[4.499, 5.243, 8.038], [8.882, 4.89, 15.643], [5.118, 4.943, 12.248], [10.386, 7.545, 13.126], [4.362, 6.397, 12.04], [5.368, 9.921, 7.867], [4.219, 3.882, 13.024], [9.55, 0.253, 9.392], [9.954, 6.043, 10.838], [0.792, 3.009, 8.688], [7.914, 2.068, 6.414], [8.447, 5.785, 8.547], [2.76, 0.124, 5.673], [0.438, 2.083, 5.903], [8.898, 6.726, 9.799], [2.792, 8.955, 5.26], [1.789, 6.122, 12.099], [9.583, 8.047, 9.104], [0.158, 6.194, 12.325], [7.64, 7.263, 10.7], [1.101, 9.311, 10.163], [0.823, 3.657, 5.519], [2.998, 7.094, 12.616], [5.882, 1.234, 9.799], [9.263, 9.177, 11.44], [10.169, 4.964, 13.275], [-0.164, 4.817, 14.9], [3.788, 9.513, 8.061], [1.086, 4.467, 7.969], [6.609, 2.054, 5.409], [2.963, 7.455, 6.091], [6.501, 5.016, 13.012], [4.731, 3.863, 5.783], [8.063, 1.666, 11.085], [4.098, 5.092, 9.582], [4.02, 1.155, 5.255], [1.68, 1.959, 11.35], [2.851, 8.561, 11.963], [7.51, 8.235, 13.262], [8.201, 5.135, 7.09], [9.337, 1.757, 5.661], [6.716, 5.608, 6.521], [0.134, 1.482, 11.432], [8.079, 3.522, 7.118], [2.84, 0.066, 7.293], [6.01, 0.874, 8.283], [5.215, 4.532, 10.587], [5.057, 2.26, 5.941], [9.622, 5.495, 6.32], [9.471, 1.594, 10.323], [6.678, 0.839, 11.127], [3.342, 8.028, 7.568], [1.396, 0.926, 5.213], [5.08, 5.308, 6.508], [2.528, 9.627, 10.826], [7.78, 8.55, 11.724], [7.493, 1.018, 7.604], [-0.22, 7.871, 17.876], [5.717, 1.375, 12.276], [1.676, 6.366, 6.108], [1.892, 2.692, 9.854], [5.378, 0.614, 13.641], [9.83, 2.904, 9.416], [4.261, 6.503, 5.71], [3.613, 9.531, 9.648], [8.277, 8.852, 16.032], [0.707, 5.04, 6.457], [10.01, 9.324, 10.013], [0.707, 1.94, 7.485], [2.6, 0.626, 11.426], [5.08, 1.998, 7.554], [6.795, 9.737, 11.19], [8.646, 4.697, 22.086], [5.133, 10.235, 19.877], [0.786, 6.06, 15.475], [3.395, 2.11, 23.191], [6.895, 2.111, 23.193], [0.14, 5.092, 18.046], [5.144, 6.059, 23.566], [1.561, 8.959, 18.22], [5.142, 2.251, 19.742], [1.632, 7.492, 19.626], [6.783, 7.97, 18.03], [8.552, 8.989, 18.151], [-0.109, 8.834, 21.81], [8.647, 3.255, 23.615], [3.394, 8.833, 21.807], [5.692, 6.93, 15.426], [5.077, 7.506, 19.764], [3.398, 6.111, 21.608], [0.618, 3.402, 15.13], [8.578, 7.536, 19.656], [6.889, 8.832, 21.808], [8.639, 9.946, 22.093], [6.892, 6.113, 21.608], [8.64, 0.811, 23.566], [1.752, 4.968, 20.025], [-0.191, 6.422, 19.482], [5.142, 9.949, 22.096], [6.899, 3.583, 21.8], [1.644, 3.252, 23.609], [-0.058, 1.138, 19.481], [3.461, 7.702, 17.792], [2.729, 6.487, 16.004], [8.603, 5.054, 19.872], [-0.105, 6.114, 21.606], [5.147, 4.699, 22.084], [5.143, 0.814, 23.572], [-0.109, 7.356, 23.196], [8.692, 10.215, 19.897], [3.393, 7.357, 23.196], [2.161, 1.539, 15.765], [8.639, 8.501, 23.62], [5.094, 4.967, 19.874], [6.812, 1.443, 16.307], [5.211, 9.729, 16.32], [6.846, 6.394, 19.426], [-0.107, 2.11, 23.19], [1.642, 6.057, 23.562], [3.397, 3.581, 21.798], [1.643, 0.81, 23.563], [-0.109, 0.862, 21.607], [6.868, 2.602, 18.1], [7.014, 1.236, 19.589], [6.889, 7.357, 23.197], [1.774, 8.498, 16.188], [1.709, 3.755, 18.424], [1.642, 9.944, 22.091], [5.047, 9.002, 18.256], [3.393, 6.391, 19.512], [1.578, 10.207, 19.928], [8.781, 2.261, 19.658], [0.199, 2.494, 17.834], [6.772, 0.564, 14.5], [3.4, 0.862, 21.609], [1.642, 8.5, 23.619], [3.398, 1.156, 19.485], [3.223, 10.293, 17.929], [6.89, 0.863, 21.61], [-0.105, 3.582, 21.796], [5.14, 8.504, 23.625], [1.646, 4.696, 22.084], [8.643, 6.059, 23.564], [5.145, 3.257, 23.611], [-0.243, 8.286, 15.148], [0.318, 10.352, 14.815], [3.213, 5.196, 17.846], [2.842, 3.03, 14.411], [8.772, 3.827, 17.897], [3.394, 2.623, 17.996], [3.24, 4.709, 15.342], [5.726, 3.155, 16.043], [0.135, 1.414, 15.948], [6.663, 5.018, 15.226], [5.147, 3.701, 18.197], [7.07, 0.097, 17.9], [3.164, 10.106, 15.393], [-0.04, 10.43, 17.744], [3.061, 7.312, 14.209], [6.719, 5.187, 17.766], [1.671, 2.269, 19.851], [1.958, 2.886, 12.602], [8.634, 2.038, 16.137], [6.461, 8.647, 14.976], [4.19, 1.421, 14.364], [4.892, 9.572, 13.724]]}, "notes_on_the_results": {"known_limit": "Where our DFT code holds a lanthanide's 4f shell in the core, it uses pslibrary's PAW files with an added f projector. That projector was set by agreement with VASP, so a repeat in VASP isn't wholly independent. "}, "run_times": ["melt and quench of 2 cells with the learned potential PET-MAD, 64 runs (166 atoms): 2,493 to 5,575 s each on 4 vCPUs (AMD EPYC, Intel Xeon).", "r²SCAN relaxation in our DFT code, 127 runs (166 atoms): 112 to 939 s each on 16 vCPUs (AMD EPYC, Intel Xeon).", "HSE06 single point in our DFT code, 4 runs (166 atoms): 434 to 899 s each on 16 vCPUs (AMD EPYC, Intel Xeon)."]}